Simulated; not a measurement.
{"formula": "Ba3WO6", "space_group": "R-3", "property": "Seebeck coefficient against doping and temperature", "of": {"carriers": "electrons"}, "method": {"name": "Boltzmann equation at a constant relaxation time, on r²SCAN's bands with spin–orbit coupling", "program": "The DFT code and BoltzTraP2 26.3.1", "known_error": "In our only tests with gaps over 1 eV in r²SCAN, on three oxides and TiCoSb, whose gaps reach 2.2 eV, it fell short of all 14 measured coefficients, typically by a third."}, "notes": ["BoltzTraP2 interpolated the bands from 86 k-points that symmetry leaves distinct, and misses further points near the edges by about 1 meV.", "Each mass is that of one parabolic band with as many electrons and the same conductivity or Seebeck coefficient.", "The values without an axis are for grains of all orientations side by side.", "While one sign of carrier conducts, the coefficient depends on how the relaxation time changes with energy, and not on its length. The second set of values has scattering in proportion to the density of states, which in doped crystals missed measurements by more, nearly always falling short, and sometimes had the wrong sign.", "The highest power factor is sought among the dopings of 10¹⁷ to 10²¹ per cm³ that give the coefficient the carriers' own sign, and leave the Fermi level within 0.5 eV of the gap.", "Doping only moves the Fermi level in the static crystal's bands, which is crude at 10²¹ per cm³. Phonon drag and polarons are left out, and whether the crystal can be so doped or so heated isn't calculated.", "The remaining notes are on the crystal's structure and ground state.", "In a wide-gap oxide of Ti, V, Nb, Ta, Mo or W, the gap in r²SCAN is typically 0 to 15% below the measured edge of absorption, by our tests."], "structure": {"cell": {"a": 10.314, "c": 12.033}, "sites": [["Ba", "18f", 0.0392, 0.269, 0.2076], ["W", "3a", 0, 0, 0], ["W", "3b", 0, 0, 0.5], ["O", "18f", 0.0245, 0.1633, 0.9059], ["O", "18f", 0.0229, 0.1674, 0.4105]], "relaxed_in": "r²SCAN", "starting_structure": "a calculated one from the Alexandria database"}, "values": {"net_doping_per_cm3": [1e+18, 1e+19, 1e+20, 1e+21], "seebeck_coefficient_microvolt_per_K": {"300 K": [-608, -410, -219, -59], "600 K": [-687, -489, -292, -107], "900 K": [-731, -532, -335, -143]}, "seebeck_coefficient_with_scattering_by_density_of_states_microvolt_per_K": {"300 K": [-547, -350, -163, -13], "600 K": [-633, -435, -238, -57], "900 K": [-682, -483, -286, -95]}, "seebeck_coefficient_by_axis_microvolt_per_K": {"a": {"300 K": [-607, -409, -218, -58], "600 K": [-686, -488, -291, -106], "900 K": [-730, -532, -334, -142]}, "c": {"300 K": [-610, -413, -222, -62], "600 K": [-690, -492, -295, -109], "900 K": [-732, -534, -336, -143]}}, "conductivity_over_relaxation_time_1e18_per_ohm_m_s": {"300 K": [0.022, 0.21, 2.1, 15], "600 K": [0.015, 0.15, 1.5, 11], "900 K": [0.011, 0.11, 1.1, 8.5]}, "conductivity_over_relaxation_time_by_axis_1e18_per_ohm_m_s": {"a": {"300 K": [0.022, 0.22, 2.1, 15], "600 K": [0.016, 0.16, 1.5, 11], "900 K": [0.011, 0.11, 1.1, 8.7]}, "c": {"300 K": [0.02, 0.2, 1.9, 14], "600 K": [0.015, 0.15, 1.4, 11], "900 K": [0.01, 0.1, 1.0, 8.3]}}, "fermi_level_above_the_conduction_band_bottom_eV": {"300 K": [-0.12, -0.06, 0.01, 0.12], "600 K": [-0.3, -0.18, -0.06, 0.09], "900 K": [-0.51, -0.33, -0.15, 0.05]}, "conductivity_mass_in_electron_masses": {"300 K": [1.3, 1.3, 1.4, 1.9], "600 K": [1.8, 1.8, 1.9, 2.5], "900 K": [2.6, 2.6, 2.7, 3.3]}, "seebeck_mass_in_electron_masses": {"300 K": [2.4, 2.4, 2.4, 2.0], "600 K": [2.2, 2.2, 2.2, 1.9], "900 K": [2.1, 2.1, 2.1, 1.9]}, "highest_power_factor_over_relaxation_time_1e10_W_per_m_K2_s": {"300 K": 11, "600 K": 17, "900 K": 19}, "doping_at_that_power_factor_per_cm3": {"300 K": 2e+20, "600 K": 4e+20, "900 K": 5e+20}, "seebeck_coefficient_at_that_power_factor_microvolt_per_K": {"300 K": -158, "600 K": -181, "900 K": -192}, "gap_of_these_bands_eV": 3.4}, "ground_state": {"method": "r²SCAN", "program": "dft", "energy_above_hull_meV_per_atom": 66, "magnetic_order": "none"}, "notes_on_the_results": {"notes": ["The bands have a gap of 3.40 eV, against a gap of 3.44 eV without spin–orbit coupling.", "Within 0.3 eV of their bottom, the conduction bands have minima at the zone-boundary point k = (0.5, 0.5, 0) (3 valleys), at the zone-boundary point k = (0, 1, 0.5) (one valley, 0.21 eV higher) and at the zone-boundary point k = (0, 1, 0.5) (one valley, 0.25 eV higher). Here k is in the reciprocal axes of the conventional cell. Valleys with a barrier of under 15 meV between them count as one.", "The remaining notes are on the crystal's structure and ground state.", "The crystal lies 66 meV per atom above another structure of this formula, one built by analogy with a form of Sr₃WO₆, in space group P1."]}, "run_times": {"this_property": ["r²SCAN+SOC single point with band energies, 2 runs (20 atoms, 32 k-points): 25 s (bands at 20 k-points) and 82 s (bands at 94 k-points) on 16 vCPUs (Intel Xeon).", "BoltzTraP2, band interpolation and Boltzmann transport (20 atoms, 23 bands, 86 irreducible k-points): 6 s on 4 vCPUs (AMD EPYC).", "BoltzTraP2, band interpolation and search for valleys (20 atoms, 23 bands, 86 irreducible k-points): 2 s on 4 vCPUs (AMD EPYC).", "Together these used 29 vCPU-minutes."]}}